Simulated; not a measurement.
{"formula": "Fe3GaSi2", "space_group": "P6/mmm", "property": "relaxed structure and formation energy", "method": {"name": "r²SCAN", "program": "dft", "known_error": "On magnetic metals in our tests, it missed measured formation enthalpies by 0.08 eV per atom and volumes by 2% on average. Its competing phases and elements may have used any of our builds. Put on one zero, their energies agreed within 0.13 meV per atom in nine of ten, but about one magnetic run in fifty ended in another state."}, "notes": ["A learned potential took the relaxation's first steps, and DFT finished it. No distortion of lower symmetry was looked for, except any that an order of spins or orbitals brings, so the crystal may be unstable against one.", "The hull is built from a list of measured and predicted phases of these elements, in the same method. Most of those were relaxed by a learned potential and then loosely by DFT, which in a few left the potential's cell as it was.", "In our tests the cohesive energies of 22 transition metals missed by 0.4 eV per atom on average, and a compound carries its elements' errors in proportion.", "The states at the Fermi level are averaged over about 0.1 eV.", "The formation energy is relative to ferromagnetic bcc Fe, α-Ga and diamond Si.", "Our list of phases has no other structure of this formula, so none was compared.", "r²SCAN puts the magnetic metals Cr, Fe and Co too low in energy beside many of their compounds, so one that has been made can seem unstable, most of all where that element is among its competing phases. In our tests, the formation energies of CoSb, Co₂P, Zr₂Co, HfCo₂, FeGe, FeSi and Cr₃Si lay about 0.1 to 0.2 eV per atom above measured ones, but those of Pt's alloys with Cr or Fe (CrPt₃, FePt, FePt₃ and Fe₃Pt) lay about as far below.", "r²SCAN can give a metal moments that are too large, or that the real one lacks, and can choose the wrong order."], "values": {"formation_energy_eV_per_atom": -0.209, "energy_above_hull_meV_per_atom": 15, "cohesive_energy_eV_per_atom": 4.57, "band_gap_eV": 0.0, "states_at_fermi_level_per_eV_per_atom": 0.26, "unenhanced_sommerfeld_coefficient_mJ_per_K2_per_mol_of_atoms": 0.61, "density_g_per_cm3": 6.01, "volume_Å3_per_atom": 13.5, "magnetic_order": "antiferromagnetic", "kind_of_order_is_decided_in_this_method": true, "net_moment_μB_per_formula_unit": 0.0, "dimensions_of_bonding": 3, "is_polar": false, "nearest_neighbours_Å": {"Fe–Si": 2.4, "Fe–Ga": 2.46}, "neighbours": {"Fe": "4 Si at 2.40 Å, 4 Fe at 2.46 Å and 2 Ga at 2.46 Å", "Ga": "6 Fe at 2.46 Å", "Si": "6 Fe at 2.40 Å and 3 Si at 2.84 Å"}, "shortest_distances_of_other_pairs_Å": {"Ga–Si": 3.44, "Ga–Ga": 3.87}, "lowest_mixture_of_other_formulas": [{"formula": "FeSi", "space_group": "P2_13", "share_of_atoms": 0.556, "formation_energy_eV_per_atom": -0.276, "structure_is_from": "the Materials Project"}, {"formula": "FeGa3", "space_group": "P4_2/mnm", "share_of_atoms": 0.222, "formation_energy_eV_per_atom": -0.103, "structure_is_from": "the Materials Project"}, {"formula": "Fe3Si", "space_group": "Pm-3n", "share_of_atoms": 0.222, "formation_energy_eV_per_atom": -0.217, "structure_is_from": "our own calculations"}], "energy_above_that_mixture_meV_per_atom": 15}, "structure": {"cell": {"a": 4.914, "c": 3.874}, "sites": [["Fe", "3f", 0.5, 0, 0], ["Ga", "1a", 0, 0, 0], ["Si", "2d", "1/3", "2/3", 0.5]], "relaxed_in": "r²SCAN", "before_relaxation": {"source": "a calculated one from the Alexandria database", "space_group": "P6/mmm", "cell": {"a": 4.948, "c": 3.837}, "sites": [["Fe", "3f", 0.5, 0, 0], ["Ga", "1a", 0, 0, 0], ["Si", "2d", "1/3", "2/3", 0.5]]}}, "notes_on_the_results": {"notes": ["The Fe₃Si in the mixture lies 15 meV per atom below a measured form, which is in space group Fm-3m (COD 9015475).", "It has no gap, as the valence and conduction bands overlap, by at least 0.50 eV."]}, "run_times": {"relaxation_and_ground_state": ["The learned potential PET-OMat, first guess at the structure, which DFT may not use (6 atoms): 6 s on 4 vCPUs (AMD EPYC).", "r²SCAN single point, 14 runs: from 3 s (6 atoms, 150 k-points, spin-polarised) to 35 s (12 atoms, 384 k-points, spin-polarised, light settings) on 4 vCPUs, summing to 2.4 min.", "r²SCAN single point, 7 runs (spin-polarised, light settings): from 6 s (12 atoms, 245 k-points) to 24 s (6 atoms, 441 k-points) on 16 vCPUs, summing to 1.7 min.", "r²SCAN single point (12 atoms, 245 k-points, spin-polarised, light settings): 3 s on one H100 GPU.", "r²SCAN relaxation, 4 runs (spin-polarised): from 12 s (6 atoms, 1,300 k-points, 5 steps) to 1.7 min (12 atoms, 256 k-points, 5 steps) on 4 vCPUs, summing to 2.4 min.", "r²SCAN relaxation (12 atoms, 252 k-points, spin-polarised, 11 steps): 38 s on one H100 GPU.", "r²SCAN single point with band energies, 3 runs (12 atoms, 700 k-points, spin-polarised): from 19 s (bands at 37 k-points) to 60 s (bands at 138 k-points) on 4 vCPUs (Intel Xeon), summing to 98 s.", "r²SCAN single point with band energies (12 atoms, 700 k-points, bands at 357 k-points, spin-polarised): 26 s on 16 vCPUs (AMD EPYC).", "Together these used 61 vCPU-minutes and 41 s of an H100."]}}